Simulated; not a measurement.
{"formula": "Li2InAlF6", "space_group": "Imm2", "property": "spin–orbit splittings at the band edges", "method": {"name": "r²SCAN with spin–orbit coupling", "program": "dft", "known_error": "In our tests on 11 semiconductors with no atom heavier than tellurium, r²SCAN's split-off energies were typically 5% under the measured ones (in Carrier and Wei, arXiv:cond-mat/0403409), while its gaps are usually too narrow, and its spin splittings have had only one test against measurement (Sakano et al., arXiv:1205.3005)."}, "notes": ["The bands, and so the gap, were made self-consistent with spin–orbit coupling, with no atom moved.", "Coordinates of k are in the reciprocal axes of the conventional cell.", "The remaining notes are on the crystal's structure and ground state.", "The gap of a halide in r²SCAN is typically 25 to 35% too narrow, by our tests."], "structure": {"cell": {"a": 5.709, "b": 7.232, "c": 6.218}, "sites": [["Li", "4d", 0, 0.3041, 0], ["In", "2a", 0, 0, 0.407], ["Al", "2b", 0, 0.5, 0.5], ["F", "2b", 0, 0.5, 0.2091], ["F", "2b", 0, 0.5, 0.7957], ["F", "8e", 0.2243, 0.3228, 0.506]], "relaxed_in": "r²SCAN", "starting_structure": "a calculated one from the Alexandria database"}, "values": {"r²SCAN_gap_without_the_coupling_eV": 4.29, "r²SCAN_gap_with_the_coupling_eV": 4.27, "valence_top_at": "zone-boundary point k = (0.5, 0.5, 0)", "conduction_bottom_at": "zone-boundary point k = (0, 0.5, 0.5)", "valence_spin_splitting_meV": 0, "valence_spin_splitting_coefficient_α_eV_Å": "under 0.05", "conduction_spin_splitting_meV": 0, "conduction_spin_splitting_coefficient_α_eV_Å": 0.1}, "ground_state": {"method": "r²SCAN", "program": "dft", "energy_above_hull_meV_per_atom": 57, "magnetic_order": "none"}, "notes_on_the_results": {"notes": ["Without the coupling, neither edge is a threefold level that lies clear of the other bands, so no split-off energy is given.", "Spins at the valence edge: the band's two branches lie within 1 meV of each other. Near the zone-boundary point k = (0.5, 0.5, 0) they have no splitting that is linear in k, or one with a coefficient under 0.05 eV Å. The fit gives about 0.006, which is too small to be resolved here.", "Spins at the conduction edge: the band's two branches lie within 1 meV of each other. Near the zone-boundary point k = (0, 0.5, 0.5) they part by 2αk, with a linear coefficient α of 0.10 eV Å roughly along [0 0 1], 0.06 along [1 0 0], and next to nothing at right angles to both. The spins mix Rashba's pattern with Dresselhaus's. Their component along any one axis makes up at most 74% of their squared length, with each direction of k weighted by its splitting squared. Rashba's pattern makes up 74% of the spins' squared length, with the same weights."]}, "run_times": {"this_property": ["r²SCAN+SOC single point with band energies (10 atoms, 4×4×4 k-mesh, with a search for the band edges over many further k-points): 21 s on 16 vCPUs (Intel Xeon)."]}}